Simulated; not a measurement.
{"property": "how strain changes a hop's barrier", "host": "bcc Mo", "formula": "Mo", "defect": "Al on a site of Mo paired with a vacancy of Mo", "symbol": "Al_Mo–v_Mo", "method": "Plane-wave PAW DFT, in a supercell of 128 sites with 4×4×4 k-points, Methfessel–Paxton smearing of 0.2 eV and the defect's own symmetry, at 0 K and without vibrations, dispersion or spin–orbit coupling. The starts are the lowest form and the highest saddle of the lowest path for long-range travel that a search with elastic bands had found in r²SCAN, without strain and with an older build. That path keeps the vacancy within 4.5 Å of the guest. PBEsol relaxed the atoms to 0.005 eV/Å without strain, and to 0.01 at each strain of the series. The saddle, to twice those forces, came from a minimum-mode search on 2×2×2 k-points that tested its curvature and order once but not its ends, and was mostly followed by relaxations across that mode and our own Newton steps along it. r²SCAN and RPBE each moved the atoms again, without strain. Each method has its own lattice and elastic constants, and its cutoff's middle is 390 eV in PBEsol, 450 eV in r²SCAN and 390 eV in RPBE. Each relaxed cell was searched for lower electronic states of that symmetry. A strained one starts from the unstrained structure and magnetic order, so another form may come lower under strain. Dipoles come from the stress less the perfect supercell's, averaged over the defect's own symmetry.", "known_error": "This kind missed its check against measurements. The main methods missed five measured migration volumes, all small and four of them in metals, by 93% of their mean size on average, and one in its sign. PBEsol came within 15% on average of ten activation volumes of diffusion in Cu, Ag, Au and Al, but those are mostly the vacancy's formation. Five interstitials' anisotropies at rest in bcc metals came within 4% on average, though four were measured only as one range. No compound or saddle's anisotropy was checked. The k-mesh suits the barrier and the migration volume, in which its error mostly cancels, but is coarse for each state's own relaxation volume and dipole. ", "definitions": "Strain and stress are positive in tension. The conventional cell's a lies along x and its b in the plane of x and y, and tensors are listed as xx, yy, zz, yz, xz and xy. The elastic dipole is minus the formation energy's slope in the strain, with the atoms' chemical potentials fixed. The relaxation volume is that energy's slope in the pressure, where 1 Å³ is 6.24 meV/GPa. It's the crystal's change of volume at a fixed number of sites. An atom's listed neighbours are only its nearest, and may leave out bonds that are over about a tenth longer. So these volumes and the series leave out the new site that a vacancy's atom may take elsewhere, which its formation volume and enthalpy would include. The barrier is the saddle's energy over the lowest form's, which needn't lie beside it, and leaves out the defect's formation. The migration dipole is the saddle's less the mean over the lowest form's orientations, and a positive migration volume means that pressure raises the barrier. Under biaxial strain the crystal is a film on the named plane with a free face, and under uniaxial stress a bar along the named direction with free sides, both by linear elasticity. Slopes are for the printed orientation under each equivalent plane or direction. The series takes at each sign the one that lowers the energy most, as if the defect could turn, and does so for the form and the saddle separately, so it gives the easiest copy of this hop, which needn't be enough for long-range travel. The barrier's slopes hold only while a strain splits the lowest form's orientations by less than kT.", "notes": ["Another form lay within 0.15 eV of the lowest, and could fall below it under strain."], "host_crystal": {"space_group": "Im-3m", "a_b_c_Å": {"PBEsol": [3.13, 3.13, 3.13], "r²SCAN": [3.151, 3.151, 3.151], "RPBE": [3.175, 3.175, 3.175]}, "volume_per_atom_Å3": {"PBEsol": 15.33, "r²SCAN": 15.64, "RPBE": 16.0}, "bulk_modulus_GPa": {"PBEsol": 280, "r²SCAN": 272, "RPBE": 249}, "elastic_constants_in_PBEsol_GPa": {"C11": 498, "C12": 171, "C44": 106}}, "lowest_form": {"structure_in_PBEsol": {"point_group_within_0.04_Å": "3m", "in_words": "One Al has 10 Mo at 2.71 to 3.00 Å, and lies 0.16 Å from a site of Mo, which in the perfect crystal has 8 neighbours at a mean 2.71 Å. A site of Mo, which in the perfect crystal has 8 neighbours at a mean 2.71 Å, is empty, with 1 Al at 2.56 Å and 7 Mo at 2.67 to 2.69 Å from its middle.", "nearest_atoms_Å": ["Al -0.74 -0.74 0.74", "Mo 2.26 -0.81 0.81", "Mo -0.81 2.26 0.81", "Mo -0.81 -0.81 -2.26", "Mo 2.29 -0.81 -2.29", "Mo 2.29 2.29 0.81", "Mo -0.81 2.29 -2.29", "Mo 2.29 2.29 -2.29", "Mo -2.41 0.77 -0.77", "Mo 0.77 0.77 2.41", "Mo 0.77 -2.41 -0.77", "Mo -2.39 -2.39 -0.75", "Mo 0.75 -2.39 2.39", "Mo -2.39 0.75 2.39", "Mo -2.40 -2.40 2.40"]}, "Bader_charges_and_volumes_in_PBEsol": "Al +0.96 e and 10.5 Å³", "elastic_dipole_eV": {"PBEsol": [-11.8, -11.8, -11.8, 0.6, 0.6, -0.6], "r²SCAN": [-11.2, -11.2, -11.2, 0.5, 0.5, -0.5], "RPBE": [-10.2, -10.2, -10.2, 0.5, 0.5, -0.5]}, "relaxation_volume_Å3": {"PBEsol": -6.7, "r²SCAN": -6.6, "RPBE": -6.5}}, "saddle": {"structure_in_PBEsol": {"point_group_within_0.04_Å": "m", "in_words": "One Al has 8 Mo at 2.69 to 2.77 Å, and lies on a site of Mo, which in the perfect crystal has 8 neighbours at a mean 2.71 Å. A site of Mo, which in the perfect crystal has 8 neighbours at a mean 2.71 Å, is empty, with 1 Mo at 1.61 Å, 6 Mo at 2.62 to 2.74 Å and 1 Al at 2.73 Å from its middle. The host's other largest moves are Mo by 1.11 Å.", "nearest_atoms_Å": ["Al -0.78 -0.78 0.80", "Mo -0.15 -0.15 -1.73", "Mo 2.26 -0.76 0.72", "Mo -0.76 2.26 0.72", "Mo 2.30 2.30 -2.35", "Mo 2.34 2.34 0.75", "Mo 0.80 0.80 2.33", "Mo 0.79 -2.37 2.35", "Mo -2.37 0.79 2.35", "Mo -2.37 -2.37 2.35", "Mo -2.33 -2.33 -0.82", "Mo 2.37 -0.79 -2.38", "Mo -0.79 2.37 -2.38", "Mo -2.41 0.80 -0.79", "Mo 0.80 -2.41 -0.79"]}, "Bader_charges_and_volumes_in_PBEsol": "Al +1.03 e and 9.4 Å³", "elastic_dipole_eV": {"PBEsol": [-13.4, -13.4, -10.7, -2.1, -2.1, -2.0], "r²SCAN": [-12.4, -12.4, -9.7, -2.1, -2.1, -2.0], "RPBE": [-11.2, -11.2, -8.7, -1.9, -1.9, -1.8]}, "relaxation_volume_Å3": {"PBEsol": -7.2, "r²SCAN": -6.8, "RPBE": -6.7}}, "hop": {"largest_moves_between_its_ends": "Mo by (1.6, 1.6, 1.5) Å", "barrier_eV": {"PBEsol": 1.43, "r²SCAN": 1.55, "RPBE": 1.37}, "migration_dipole_eV": {"PBEsol": [-1.6, -1.6, 1.1, -2.1, -2.1, -2.0], "r²SCAN": [-1.2, -1.2, 1.5, -2.1, -2.1, -2.0], "RPBE": [-1.0, -1.0, 1.4, -1.9, -1.9, -1.8]}, "migration_volume_Å3": {"PBEsol": -0.4, "r²SCAN": -0.2, "RPBE": -0.1}, "slopes_of_the_barrier": {"meV_per_%_of_biaxial_strain": {"(1 1 0)": {"PBEsol": -46, "r²SCAN": -51, "RPBE": -47}, "(1 -1 0)": {"PBEsol": 28, "r²SCAN": 23, "RPBE": 20}, "(1 0 -1), (0 1 -1)": {"PBEsol": 57, "r²SCAN": 51, "RPBE": 46}, "(1 0 1), (0 1 1)": {"PBEsol": -24, "r²SCAN": -27, "RPBE": -27}}, "meV_per_%_of_strain_under_uniaxial_stress": {"[1 0 0], [0 1 0]": {"PBEsol": 15, "r²SCAN": 13, "RPBE": 11}, "[0 0 1]": {"PBEsol": -19, "r²SCAN": -21, "RPBE": -19}}}, "classical_rates_with_an_assumed_prefactor_of_1e13_per_s": {"at_400_°C": {"log10_of_hops_per_s": {"PBEsol": 2.3, "r²SCAN": 1.4, "RPBE": 2.7}, "factor_at_1_GPa_of_pressure": {"PBEsol": 1.0, "r²SCAN": 1.0, "RPBE": 1.0}, "range_of_the_methods_in_decades": 1.3}}}, "agreement_of_the_methods": "Each of the defect's volumes and slopes has 3 methods. Of the 8 that aren't close to zero, they agree on every sign, and their range is a median 11% of the largest size.", "series_in_PBEsol": {"hydrostatic_pressure": {"volume_change_%": [-1.5, 0.0, 1.5], "pressure_GPa": [4.34, 0.0, -4.06], "lowest_form": {"mean_distance_from_Al_to_its_10_nearest_Mo_Å": [2.811, 2.828, 2.846], "mean_distance_from_an_empty_site_of_Mo_to_its_neighbours_Å": [2.645, 2.663, 2.682]}, "saddle": {"mean_distance_from_Al_to_its_8_nearest_Mo_Å": [2.713, 2.729, 2.746], "mean_distance_from_an_empty_site_of_Mo_to_its_neighbours_Å": [2.534, 2.55, 2.566]}, "barrier_eV": [1.42, 1.433, 1.442]}, "biaxial_strain_on_(1 1 0)_unless_another_is_named": {"strain_%": [-2.0, -1.0, 0.0, 1.0, 2.0], "stress_GPa": [-10.17, -4.84, 0.0, 4.36, 8.28], "volume_change_per_unit_strain": 1.09, "lowest_form": {"plane": ["(1 -1 0)", "(1 -1 0)", null, "(1 1 0)", "(1 1 0)"], "mean_distance_from_Al_to_its_10_nearest_Mo_Å": [2.806, 2.817, 2.828, 2.843, 2.858], "mean_distance_from_an_empty_site_of_Mo_to_its_neighbours_Å": [2.634, 2.649, 2.663, 2.676, 2.687]}, "saddle": {"plane": ["(1 0 -1)", "(1 0 -1)", null, "(1 1 0)", "(1 1 0)"], "mean_distance_from_Al_to_its_8_nearest_Mo_Å": [2.704, 2.717, 2.729, 2.744, 2.759], "mean_distance_from_an_empty_site_of_Mo_to_its_neighbours_Å": [2.526, 2.539, 2.55, 2.56, 2.57]}, "barrier_eV": [1.312, 1.378, 1.433, 1.388, 1.332]}, "uniaxial_stress_along_[1 0 0]_unless_another_is_named": {"strain_%": [-1.0, 0.0, 1.0], "stress_GPa": [-4.2, 0.0, 4.0], "volume_change_per_unit_strain": 0.49, "lowest_form": {"mean_distance_from_Al_to_its_10_nearest_Mo_Å": [2.823, 2.828, 2.834], "mean_distance_from_an_empty_site_of_Mo_to_its_neighbours_Å": [2.658, 2.663, 2.669]}, "saddle": {"direction": ["[1 0 0]", null, "[0 0 1]"], "mean_distance_from_Al_to_its_8_nearest_Mo_Å": [2.725, 2.729, 2.736], "mean_distance_from_an_empty_site_of_Mo_to_its_neighbours_Å": [2.544, 2.55, 2.554]}, "barrier_eV": [1.408, 1.433, 1.407]}}, "run_times": ["PBEsol relaxation and search for lower states of the perfect supercell, in the DFT code (128 atoms): 115 s on 32 vCPUs (AMD EPYC).", "PBEsol relaxation and search for lower states, in the DFT code (127 atoms): 552 s on 32 vCPUs (AMD EPYC).", "PBEsol relaxations and searches for lower states under strain of the perfect supercell, in the DFT code, 6 runs (128 atoms): 146 to 1,206 s each on 32 vCPUs (AMD EPYC).", "PBEsol relaxations and searches for lower states under strain, in the DFT code, 3 runs (127 atoms): 831 to 3,777 s each on 32 vCPUs (AMD EPYC).", "PBEsol saddle search, in the DFT code (127 atoms): 523 s on 32 vCPUs (AMD EPYC).", "PBEsol saddle search and search for lower states, in the DFT code (127 atoms): 887 s on 32 vCPUs (AMD EPYC).", "PBEsol saddle searches and searches for lower states under strain, in the DFT code, 3 runs (127 atoms): 1,751 to 4,601 s each on 32 vCPUs (AMD EPYC, Intel Xeon).", "PBEsol saddle searches and searches for lower states under strain, in the DFT code, in which at least one calculation stopped for want of memory (127 atoms): 1,781 s on 32 vCPUs (AMD EPYC).", "r²SCAN relaxation and search for lower states of the perfect supercell, in the DFT code (128 atoms): 70 s on 32 vCPUs (AMD EPYC).", "r²SCAN relaxation and search for lower states, in the DFT code (127 atoms): 1,003 s on 32 vCPUs (AMD EPYC).", "r²SCAN saddle search and search for lower states, in the DFT code (127 atoms): 1,507 s on 32 vCPUs (AMD EPYC).", "RPBE relaxation and search for lower states of the perfect supercell, in the DFT code (128 atoms): 49 s on 32 vCPUs (AMD EPYC).", "RPBE relaxation and search for lower states, in the DFT code (127 atoms): 332 s on 32 vCPUs (AMD EPYC).", "RPBE saddle search and search for lower states, in the DFT code (127 atoms): 936 s on 32 vCPUs (AMD EPYC)."]}